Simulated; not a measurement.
{"formula": "Sb2Te3", "space_group": "R-3m", "property": "a dopant's or impurity's charge states, levels and formation energy", "of": {"defect": "As on Te's site", "site": ["Te", "6c", 0, 0, 0.2145]}, "series": ["Guests on Te's site in Sb2Te3 (R-3m)", "As on Te's site in different crystals"], "results": {"r²SCAN+rVV10": {"method": {"name": "r²SCAN+rVV10 supercell at one k-point, searched from several starting structures in PBEsol, corrected for its size, and set against HSE06's band edges, with the energies of the states that are stable or nearly so from a larger supercell of 95 atoms at four k-points", "program": "VASP 6.6.1 for the supercells and the alignment of the band edges, and our DFT code for the host's permittivities, gap in HSE06 and competing phases, with our own scripts for the search, the relaxations and the size correction", "known_error": "As it's run here, 23 levels of single acceptors were 0.20 eV from measured ones on average, or 48% of their mean depth, and mostly too deep. It gave no value for 1 more, which may be the harder ones. For impurities of all sorts it missed our pass mark in Ge, since it lacked over a fifth of the levels and it often mistook the change from one guest to another: 29 levels were 24% of the gap off on average, and mostly too high. The tests of the method as it's run here weren't blind: the calculation, and our rules for which values count, were refined after results on those cases had been seen, though nothing was fitted to them. With earlier builds and no larger supercell, a blind test missed our pass mark on 15 acceptors, whose depths were 0.20 eV from measured ones on average (75% of the mean depth), and mostly too large. Formation energies were checked only for 8 interstitial 3d metals in Si, and were 0.43 eV (16%) from measured ones on average, and mostly too low.", "formation_energies": "They are VASP's, all raised by 0.01 eV, which is our DFT code's difference from it on single points at a charge of −1, each with its own elements. That is because VASP's PAW files here are lighter."}, "values": {"host_band_gap_in_HSE06_eV": 0.43, "stable_charges": [0, -1], "transition_levels": [{"charges": "0/-1", "rests_on": "a hydrogen-like model with r²SCAN's band mass", "above_valence_band_eV": 0.0, "below_conduction_band_eV": 0.43, "kind": "shallow acceptor"}], "formation_energy_with_fermi_level_at_valence_band_top_eV": {"0": 0.32, "-1": 0.33}, "formation_energy_with_fermi_level_in_mid_gap_eV": 0.11, "growth_for_these_energies": {"favours_the_defect": "most", "chemical_potentials_from_elements_at_0_K_eV": {"As": 0.0, "Te": -0.2}, "in_equilibrium_with": ["elemental As", "solid SbAs from the Materials Project"]}}, "bader_charges": {"method": "Bader's partition of r²SCAN+rVV10's density in our DFT code, on VASP's structures and spins, in units of e. They are usually much smaller than formal charges.", "by_the_cell's_charge": {"−1": {"guest": -0.42, "atom_that_it_replaces": -0.34, "nearest_neighbours": [{"element": "Sb", "count": 3, "mean_charge": 0.53, "in_the_perfect_crystal": 0.59}]}}}, "second_code": {"method": "Our DFT code repeated the stable states in r²SCAN+rVV10 as single points on VASP's structures and spins, with its own PAW files and its own energies of the elements. It then searched each for a lower electronic state, with the spin free and the atoms held. The structures, the band edges, any change in a larger supercell and any hydrogen-like estimate are taken from the first calculation, so those aren't checked.", "formation_energy_from_the_elements_in_mid_gap": {"VASP_eV": 0.3, "dft_eV": 0.31, "difference_as_percent": 4.3}, "search_by_charge": {"−1": "It found no state more than 0.05 eV lower."}}}, "HSE06": {"method": {"name": "HSE06 supercell at one k-point, with the atoms relaxed from where r²SCAN+rVV10 left them after a search in PBEsol, and corrected for its size, with r²SCAN+rVV10's changes of energy in a larger supercell of 95 atoms at four k-points", "program": "Our DFT code, after the semilocal runs in VASP 6.6.1, with our own scripts for the search, the relaxations and the size correction", "known_error": "As it's run here, 22 levels of single acceptors were 0.12 eV from measured ones on average, or 29% of their mean depth. It gave no value for 2 more, which may be the harder ones. For impurities of all sorts it missed our pass mark in Ge, since it lacked over a fifth of the levels and it often mistook the change from one guest to another: 30 levels were 24% of the gap off on average, and mostly too high. The tests of the method as it's run here weren't blind: the calculation, and our rules for which values count, were refined after results on those cases had been seen, though nothing was fitted to them."}, "values": {"host_band_gap_eV": 0.47, "stable_charges": [0, -1], "transition_levels": [{"charges": "0/-1", "rests_on": "a hydrogen-like model with r²SCAN's band mass", "above_valence_band_eV": 0.0, "below_conduction_band_eV": 0.47, "kind": "shallow acceptor"}]}}, "DD-RSH-CAM": {"method": {"name": "DD-RSH-CAM supercell at one k-point, with the atoms relaxed from where r²SCAN+rVV10 left them after a search in PBEsol, and corrected for its size, with r²SCAN+rVV10's changes of energy in a larger supercell of 95 atoms at four k-points", "program": "Our DFT code, after the semilocal runs in VASP 6.6.1, with our own scripts for the search, the relaxations and the size correction", "known_error": "As it's run here, 20 levels of single acceptors were 0.53 eV from measured ones on average, or 122% of their mean depth, and mostly too deep. We count that as a miss. It gave no value for 4 more, which may be the harder ones. For impurities of all sorts it missed our pass mark in Ge, since it lacked over a fifth of the levels and it often mistook the change from one guest to another: 30 levels were 23% of the gap off on average, and mostly too high. The tests of the method as it's run here weren't blind: the calculation, and our rules for which values count, were refined after results on those cases had been seen, though nothing was fitted to them."}, "values": {"host_band_gap_eV": 0.28, "stable_charges": [0, -1], "transition_levels": [{"charges": "0/-1", "rests_on": "a hydrogen-like model with r²SCAN's band mass", "above_valence_band_eV": 0.0, "below_conduction_band_eV": 0.28, "kind": "shallow acceptor"}]}}}, "agreement": "The functionals r²SCAN+rVV10, HSE06 and DD-RSH-CAM agree that this defect can turn negative (an acceptor level), and that it is stable at a charge of 0 and −1. A level counts here however deep it is, and needn't dope the crystal. The one level that can be compared is (0/−1): r²SCAN+rVV10, HSE06 and DD-RSH-CAM make it shallow by the same hydrogen-like model, and differ by under 1% of the gap. These results aren't independent: the hybrids start from r²SCAN+rVV10's structures and spins, or from each other's, and try no other charge, and r²SCAN+rVV10 takes HSE06's band edges.", "formation_energy_from_the_elements_in_mid_gap": {"about": "The guest comes from its element at 0 K, and any atom that it replaces returns to its own, so no compound limits their chemical potentials. The Fermi level is in the middle of HSE06's gap, and each method has its own lowest charge there. The elements have r²SCAN's structures and magnetic orders in each method, but for weak moments and moves worth under 0.05 eV, and any change that r²SCAN found in a larger supercell is added in each. Unless it's noted otherwise, the r²SCAN and rev-vdW-DF2 values are VASP's, shifted by our DFT code's difference from it on single points in r²SCAN. The HSE06 value comes from the same code and supercells as its levels, with no dispersion forces. The rev-vdW-DF2 value comes from single points in VASP on r²SCAN's structures and spins, at each charge within 0.5 eV of the lowest in r²SCAN. HSE06's and rev-vdW-DF2's formation energies haven't been checked against measurements.", "r²SCAN+rVV10": {"program": "VASP, shifted towards our DFT code", "charge": -1, "energy_eV": 0.31}, "HSE06": {"program": "our DFT code", "charge": -1, "energy_eV": 0.31, "by_charge_with_fermi_level_at_valence_band_top_eV": {"−1": 0.55}}, "rev-vdW-DF2": {"program": "VASP, shifted towards our DFT code", "charge": -1, "energy_eV": 0.23}, "agreement": {"on_the_sign": "they agree", "spread_eV": 0.08, "spread_as_percent_of_the_mean_size": 28}}, "explaining_quantities": {"about": "These are for the first supercell, and the charges that came out stable, except those whose energy is only an estimate. Each functional relaxes from the last one's structure, and stops once it's predicted to gain under 8 meV more (16 in r²SCAN, after its first step), so distances may be a few hundredths of an Å off its own minimum, or still the last one's. One k-point can split bonds that should be equal, by as much as 6% for a soft centre in a narrow gap, and so a splitting of that size doesn't show a real distortion. A guest's move off its site may be false too. Orbitals are Kohn–Sham ones at the supercell's one k-point, which misses the band edges, and count from that functional's own valence-band top with no correction for the cell's charge, so they aren't transition levels. The nearest atoms needn't all be bonded.", "host_band_edges_on_r²SCAN+rVV10's_structure_with_the_mean_potentials_aligned": {"r²SCAN+rVV10": {"valence_band_top_eV": 0.0, "conduction_band_bottom_eV": 0.26}, "HSE06": {"valence_band_top_eV": -0.16, "conduction_band_bottom_eV": 0.27}}, "host_static_permittivity_in_r²SCAN_principal_values": [32.1, 232.4, 232.4], "r²SCAN+rVV10": {"moments_and_shares": "within VASP's atomic spheres", "nearest_atoms_of_the_replaced_atom_Å": {"Sb": [2.98, 3.01, 3.02]}, "by_charge": {"-1": {"no_atom_moved_in_this_functional": true, "nearest_atoms_Å": {"Sb": [2.73, 2.76, 2.76]}, "guest_off_its_site_Å": 0.06, "largest_move_of_a_host_atom_Å": 0.23, "the_cell's_moment_μB": 0, "highest_filled_orbital": {"eV": -0.28, "percent_on_the_guest": 3}, "lowest_empty_orbital": {"eV": 0.35, "percent_on_the_guest": 1}}}}, "HSE06": {"moments_and_shares": "Hirshfeld's and Voronoi's, in our DFT code", "nearest_atoms_of_the_replaced_atom_Å": {"Sb": [2.97, 3.0, 3.0]}, "by_charge": {"-1": {"nearest_atoms_Å": {"Sb": [2.72, 2.74, 2.75]}, "guest_off_its_site_Å": 0.05, "largest_move_of_a_host_atom_Å": 0.23, "the_cell's_moment_μB": 0, "highest_filled_orbital": {"eV": -0.27, "percent_on_the_guest": 3}, "lowest_empty_orbital": {"eV": 0.61, "percent_on_the_guest": 2}}}}, "DD-RSH-CAM": {"moments_and_shares": "Hirshfeld's and Voronoi's, in our DFT code", "nearest_atoms_of_the_replaced_atom_Å": {"Sb": [2.97, 3.0, 3.01]}, "by_charge": {"-1": {"nearest_atoms_Å": {"Sb": [2.73, 2.76, 2.76]}, "guest_off_its_site_Å": 0.05, "largest_move_of_a_host_atom_Å": 0.23, "the_cell's_moment_μB": 0, "highest_filled_orbital": {"eV": -0.27, "percent_on_the_guest": 3}, "lowest_empty_orbital": {"eV": 0.44, "percent_on_the_guest": 2}}}}}, "structure": {"host": {"relaxed_in": "r²SCAN+rVV10", "relaxed_by": "our DFT code", "cell": {"a": 4.286, "c": 30.922}, "sites": [["Sb", "6c", 0, 0, 0.3973], ["Te", "3a", 0, 0, 0], ["Te", "6c", 0, 0, 0.2145]], "starting_structure": "a measured one from the Crystallography Open Database"}, "defect_in_r²SCAN+rVV10": {"supercell_vectors_Å": [[10.716, -3.712, 0.0], [-4.286, 2.475, -10.307], [0.0, 14.849, 0.0]], "the_16_nearest_atoms_from_the_guest_by_charge_Å": {"-1": [["Sb", 1.96, -1.13, 1.53], ["Sb", -2.01, -1.15, 1.49], ["Sb", -0.02, 2.31, 1.52], ["Te", 2.09, 1.23, -2.98], ["Te", -0.03, -2.46, -3.02], ["Te", -2.17, 1.24, -2.99], ["Te", 2.15, 3.64, -0.09], ["Te", -2.15, 3.65, -0.08], ["Te", 4.26, -0.02, -0.08], ["Te", -4.27, -0.02, -0.09], ["Te", -2.11, -3.72, -0.08], ["Te", 2.14, -3.72, -0.06], ["Te", 2.13, 1.23, 3.62], ["Te", -2.16, 1.23, 3.63], ["Te", -0.02, -2.49, 3.63], ["Sb", 4.26, 2.47, 1.65]]}}}, "notes": {"on all the methods": ["Charges from +1 to −1 were calculated, in a supercell of 50 atoms whose images lie 11.3 Å apart. There, at one mean-value k-point, away from Γ, VASP relaxed 29 defect structures with PBEsol, and then, with r²SCAN+rVV10, the best at each charge that the defect held. A relaxation stops, often at its first step in the second functional, once it is predicted to gain under 4 meV more in the first or 8 meV in the second (16 after its first step), and that gain is counted. One that runs out of steps may have up to 50 meV left. The size correction (after Kumagai and Oba) uses a static permittivity of 32 to over 200 by axis. Across a direct gap of only 0.29 eV that permittivity may be too large, and so the correction too small. It may also be unconverged. Of the structures in PBEsol, 4 began from random distortions on the reported site, at a charge of −1. Where PBEsol left other forms near the best there, the lowest few were relaxed in r²SCAN+rVV10 too. That stage found no clearly lower state that is counted. Each of two sites of Te had its own search through the charges. The numbers here are for the site Te2, on which the defect costs least in r²SCAN+rVV10, to within 0.05 eV, at a charge of −1.", "The levels on the other site are only for information, and are from r²SCAN+rVV10's energies in the first supercell, counted from HSE06's valence-band top. On Te1 it costs 0.12 eV more in mid-gap, and has (0/−1) shallow, under 0.01 eV from the valence-band top by a hydrogen-like model.", "Only the nearest neighbours are listed, so longer bonds may be left out.", "An element's sites are numbered in the order in which the structure lists them.", "Every value leaves out spin–orbit coupling, which in r²SCAN+rVV10 narrows the host's gap by 0.16 eV (59%).", "The host was relaxed with its symmetry kept. On a coarser k-mesh that both codes took, VASP's gap with the supercell's PAW files differs from our DFT code's in HSE06 by −0.080 eV (−18.4%), and in DD-RSH-CAM by −0.078 eV (−27.9%). The conduction-band bottom is set by our DFT code's gap, so depths below it from VASP's cells would change by as much against VASP's own.", "DD-RSH-CAM's share of exact exchange comes from the electronic permittivity in r²SCAN, and wasn't made self-consistent. Fitted to the screening in the random-phase approximation on r²SCAN's bands, its inverse range is 1.18 Å⁻¹.", "Spin–orbit coupling closes the host's gap in r²SCAN, or nearly does, and may invert its bands, so that gap's change may understate how far the edges move.", "The search can still miss a lower structure. In 91 settled defects of a random sample, twelve further random starting structures at each charge that they held lowered the least energy at some Fermi level by over 0.1 eV in 11, in r²SCAN's first supercell. The median of those falls was 0.4 eV (17% of the gap), and the largest 1.9 eV. Counting unstable charges too, 27 of 424 states fell by over 0.1 eV. This record's values include no such further random structures.", "To scale any error here, 0.1 eV is 23% of this crystal's gap in HSE06. The tests and other runs of ours that the methods' notes cite mostly used earlier builds of the programs."], "on r²SCAN+rVV10": ["Aligned by the mean electrostatic potential, HSE06's valence-band top lies 0.16 eV below r²SCAN+rVV10's, and its conduction-band bottom 0.02 eV above r²SCAN+rVV10's, whose gap is 0.26 eV with the supercell's settings. Unless it is said below, a deep level stays put while those edges move, so its depth changes by that edge's shift.", "With r²SCAN+rVV10, VASP also relaxed the states that are stable or nearly so in a larger supercell, of 95 atoms whose images lie 14.9 Å apart, and corrected them likewise. That changed their energies by +0.01 eV at −1. In that cell they and the perfect crystal were last relaxed with four k-points in place of one, which by itself changed their energies by up to 0.02 eV. The results include those changes, while the structures are the first cell's. Any other charge takes the change of the nearest one that was repeated. Counting from the valence-band top, the first cell alone gave (0/−1) shallow, under 0.01 eV from the valence-band top by a hydrogen-like model.", "The level (0/−1) is shallow: no deeper state of its hole was found by a search that began in PBEsol, and a hydrogen-like model with a calculated band mass of 0.13 free-electron masses binds it by under 0.01 eV.", "At a charge of −1, it has 3 Sb at 2.73 to 2.76 Å, where Te had 3 Sb at 3.00 Å.", "With the Fermi level at the valence-band top, the formation energy is 1.48 eV at a charge of +1. By these runs that charge is never stable, and in a larger cell the defect may not keep it.", "With the Fermi level less than 0.11 eV below the conduction-band bottom its energy is below zero, so it would form until it had pushed the Fermi level back.", "The chemical potentials rest on energies at 0 K in r²SCAN+rVV10, by our DFT code, of the elements, the host and any competing phases, each relaxed within its symmetry and searched for lower magnetic states in small cells. Those phases were picked from lists of known and predicted crystals by earlier calculations and learned potentials' estimates, so one may have been missed. Unmeasured cells that seem to be only the host with a little of the guest weren't counted."], "on HSE06": ["Our DFT code then relaxed the perfect cell and three of the defect's structures in HSE06, on the same lattice but without dispersion forces. The perfect cell's atoms moved by up to 0.03 Å, which gained 0.04 eV, and the defect's structures were given the same moves beforehand. The valence-band top and the gap of 0.47 eV are HSE06's by our DFT code for the crystal's own cell, whose atoms were relaxed likewise, but on a k-mesh and with its symmetry kept. That widened the gap by 0.04 eV.", "At each structure's end our DFT code searched for a lower electronic state, with the net spin free. The atoms were held in that search, so it can miss a state that is lower only once they have moved. For the states that count it found none more than 0.03 eV lower.", "With r²SCAN+rVV10, VASP also relaxed the states that are stable or nearly so in a larger supercell, of 95 atoms whose images lie 14.9 Å apart, and corrected them likewise. That changed their energies by +0.01 eV at −1. In that cell they and the perfect crystal were last relaxed with four k-points in place of one, which by itself changed their energies by up to 0.02 eV. HSE06 wasn't run in that cell, and its energies at those charges are given the same changes. Any other charge takes the change of the nearest one that was repeated.", "As the Fermi level rises through the gap, the defect's charge goes from 0 to −1. (0/−1) is shallow: no deeper state of its hole was found, and a hydrogen-like model with a calculated band mass of 0.13 free-electron masses binds it by under 0.01 eV. No positive state was found to be stable in the gap (though the crossing (+1/−1) lies only 0.45 eV inside the valence band).", "Counting from the valence-band top, the study from r²SCAN+rVV10's energies, in HSE06's gap of 0.43 eV on r²SCAN's structure, has (0/−1) shallow, under 0.01 eV from the valence-band top by a hydrogen-like model.", "At a charge of −1, it has 3 Sb at 2.74 Å, where Te had 3 Sb at 2.99 Å.", "In HSE06 some of the charge is in a band at a charge of 0, so that state is left out.", "The defect's own relaxation in HSE06 gained 0.04 eV at +1 and 0.01 eV at −1.", "These further numbers aren't settled. A state at a charge of 0 isn't counted, since some of the charge is in a band. If it is counted, then by HSE06's own states, at +1, 0 and −1, (0/−1) lies 0.17 eV inside the valence band. The energy of so spread a hole depends on the cell. At its one k-point, the perfect crystal's highest filled level lies 0.29 eV below the valence-band top, and the hole gains up to 0.08 eV by exchange with itself.", "A shallow level's depth isn't the hybrid's own, since the model takes the mass and permittivity that the study in r²SCAN used."], "on DD-RSH-CAM": ["Our DFT code then relaxed the perfect cell and three of the defect's structures in DD-RSH-CAM, on the same lattice but without dispersion forces. The perfect cell's atoms moved by up to 0.01 Å, which gained 0.00 eV, and the defect's structures were given the same moves beforehand. The valence-band top and the gap of 0.28 eV are DD-RSH-CAM's by our DFT code for the crystal's own cell, whose atoms were relaxed likewise, but on a k-mesh and with its symmetry kept. That hardly changed the gap. DD-RSH-CAM's share of exact exchange falls from 100% at short range to 3% at long range, which is the inverse of the crystal's electronic permittivity, and is half way between at 0.4 Å.", "At each structure's end our DFT code searched for a lower electronic state, with the net spin free. The atoms were held in that search, so it can miss a state that is lower only once they have moved. For the states that count it found none more than 0.03 eV lower.", "With r²SCAN+rVV10, VASP also relaxed the states that are stable or nearly so in a larger supercell, of 95 atoms whose images lie 14.9 Å apart, and corrected them likewise. That changed their energies by +0.01 eV at −1. In that cell they and the perfect crystal were last relaxed with four k-points in place of one, which by itself changed their energies by up to 0.02 eV. DD-RSH-CAM wasn't run in that cell, and its energies at those charges are given the same changes. Any other charge takes the change of the nearest one that was repeated.", "As the Fermi level rises through the gap, the defect's charge goes from 0 to −1. (0/−1) is shallow: no deeper state of its hole was found, and a hydrogen-like model with a calculated band mass of 0.13 free-electron masses binds it by under 0.01 eV. No positive state was found to be stable in the gap.", "Counting from the valence-band top, the study from r²SCAN+rVV10's energies, in HSE06's gap of 0.4 eV, has (0/−1) shallow, under 0.01 eV from the valence-band top by a hydrogen-like model.", "At a charge of −1, it has 3 Sb at 2.73 to 2.76 Å, where Te had 3 Sb at 2.99 Å.", "In DD-RSH-CAM some of the charge is in a band at a charge of 0, so that state is left out.", "The defect's own relaxation in DD-RSH-CAM gained 0.01 eV at +1 and 0.00 eV at −1.", "These further numbers aren't settled. A state at a charge of 0 isn't counted, since some of the charge is in a band. If it is counted, then by DD-RSH-CAM's own states, at +1, 0 and −1, (0/−1) lies 0.21 eV inside the valence band. The energy of so spread a hole depends on the cell. At its one k-point, the perfect crystal's highest filled level lies 0.30 eV below the valence-band top, and the hole gains up to 0.05 eV by exchange with itself.", "A shallow level's depth isn't the hybrid's own, since the model takes the mass and permittivity that the study in r²SCAN used."]}, "run_times": ["HSE06 single point, with a search for lower states, in our DFT code (50 atoms): 193 s on 8 vCPUs (AMD EPYC).", "HSE06 relaxation, with a search for lower states, in our DFT code, 4 runs (50 atoms): 161 to 854 s each on 8 vCPUs (AMD EPYC, Intel Xeon).", "HSE06 band edges of the host in our DFT code (5 atoms): 8 s on 16 vCPUs (AMD EPYC).", "HSE06 relaxation of the host's own cell in our DFT code (5 atoms): 22 s on 8 vCPUs (Intel Xeon).", "HSE06 band edges of the host in our DFT code (5 atoms): 18 s on 8 vCPUs (Intel Xeon).", "DD-RSH-CAM single point, with a search for lower states, in our DFT code (50 atoms): 222 s on 8 vCPUs (AMD EPYC).", "DD-RSH-CAM relaxation, with a search for lower states, in our DFT code, 4 runs (50 atoms): 157 to 840 s each on 8 vCPUs (AMD EPYC, Intel Xeon).", "DD-RSH-CAM band edges of the host in our DFT code (5 atoms): 7 s on 16 vCPUs (AMD EPYC).", "DD-RSH-CAM relaxation of the host's own cell in our DFT code (5 atoms): 43 s on 8 vCPUs (Intel Xeon).", "DD-RSH-CAM band edges of the host in our DFT code (5 atoms): 16 s on 8 vCPUs (AMD EPYC).", "HSE06 single point of a reference in our DFT code, 2 runs (2 to 3 atoms): 22 to 28 s each on 8 vCPUs (AMD EPYC).", "r²SCAN+rVV10 single point, with a search for lower states, in our DFT code, 2 runs (50 atoms): 142 to 144 s each on 8 vCPUs (Intel Xeon).", "r²SCAN+rVV10 single point of a reference in our DFT code, 2 runs (2 to 3 atoms): 8 to 12 s each on 8 vCPUs (AMD EPYC, Intel Xeon)."]}